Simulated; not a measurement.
{"formula": "Y3CoGa", "space_group": "C2/m", "property": "relaxed structure and formation energy", "method": {"name": "r²SCAN", "program": "dft", "known_error": "On magnetic metals in our tests, it missed measured formation enthalpies by 0.08 eV per atom and volumes by 2% on average. Its competing phases and elements may have used any of our builds. Put on one zero, their energies agreed within 0.13 meV per atom in nine of ten, but about one magnetic run in fifty ended in another state."}, "notes": ["A learned potential took the relaxation's first steps, and DFT finished it. No distortion of lower symmetry was looked for, except any that an order of spins or orbitals brings, so the crystal may be unstable against one.", "The hull is built from a list of measured and predicted phases of these elements, in the same method. Most of those were relaxed by a learned potential and then loosely by DFT, which in a few left the potential's cell as it was.", "In our tests the cohesive energies of 22 transition metals missed by 0.4 eV per atom on average, and a compound carries its elements' errors in proportion.", "The states at the Fermi level are averaged over about 0.1 eV.", "A label such as Y1 counts that element's sites, in the structure's order.", "The formation energy is relative to hcp Y (ferromagnetic in r²SCAN, unlike the real metal; the moments lower that metal by about 40 meV per Y atom), ferromagnetic fcc Co (lower in r²SCAN than its usual form) and α-Ga.", "Our list of phases has no other structure of this formula, so none was compared.", "r²SCAN puts the magnetic metals Cr, Fe and Co too low in energy beside many of their compounds, so one that has been made can seem unstable, most of all where that element is among its competing phases. In our tests, the formation energies of CoSb, Co₂P, Zr₂Co, HfCo₂, FeGe, FeSi and Cr₃Si lay about 0.1 to 0.2 eV per atom above measured ones, but those of Pt's alloys with Cr or Fe (CrPt₃, FePt, FePt₃ and Fe₃Pt) lay about as far below.", "r²SCAN can give a metal moments that are too large, or that the real one lacks, and can choose the wrong order."], "values": {"formation_energy_eV_per_atom": -0.284, "energy_above_hull_meV_per_atom": 93, "cohesive_energy_eV_per_atom": 4.27, "band_gap_eV": 0.0, "states_at_fermi_level_per_eV_per_atom": 0.58, "unenhanced_sommerfeld_coefficient_mJ_per_K2_per_mol_of_atoms": 1.37, "density_g_per_cm3": 5.42, "volume_Å3_per_atom": 24.24, "magnetic_order": "antiferromagnetic", "kind_of_order_is_decided_in_this_method": true, "net_moment_μB_per_formula_unit": 0.0, "dimensions_of_bonding": 3, "is_polar": false, "nearest_neighbours_Å": {"Co–Co": 2.25, "Ga–Ga": 2.58, "Y–Co": 2.77}, "neighbours": {"Y1": "2 Co at 2.77 Å, 2 Ga at 2.98 Å and 8 Y at 3.43 to 3.62 Å", "Y2": "2 Co at 2.93 Å, 4 Ga (2 at 3.16 and 2 at 3.31 Å) and 5 Y (1 at 3.54, 1 at 3.59 and 3 at 3.60 Å)", "Y3": "4 Co (2 at 2.86 and 2 at 3.50 Å), 2 Ga at 3.08 Å and 5 Y (2 at 3.43, 1 at 3.54 and 2 at 3.62 Å)", "Co": "1 Co at 2.25 Å and 8 Y (6 at 2.77 to 2.93 and 2 at 3.50 Å)", "Ga": "1 Ga at 2.58 Å and 8 Y at 2.98 to 3.31 Å"}, "lowest_mixture_of_other_formulas": [{"formula": "Y8CoGa3", "space_group": "P6_3mc", "share_of_atoms": 0.48, "formation_energy_eV_per_atom": -0.436, "structure_is_by_analogy": true}, {"formula": "YCo", "space_group": "R-3m", "share_of_atoms": 0.32, "formation_energy_eV_per_atom": -0.116, "structure_is_from": "the Materials Project"}, {"formula": "Y3Ga2", "space_group": "I4/mcm", "share_of_atoms": 0.2, "formation_energy_eV_per_atom": -0.653, "structure_is_from": "the Materials Project"}], "energy_above_that_mixture_meV_per_atom": 93}, "structure": {"cell": {"a": 10.065, "b": 6.299, "c": 8.437, "beta": 114.98}, "sites": [["Y", "4i", 0.0087, 0, 0.2286], ["Y", "4i", 0.2997, 0, 0.6634], ["Y", "4i", 0.3128, 0, 0.1432], ["Co", "4g", 0, 0.3213, 0], ["Ga", "4h", 0, 0.2951, 0.5]], "relaxed_in": "r²SCAN", "before_relaxation": {"source": "a calculated one from the Alexandria database", "space_group": "C2/m", "cell": {"a": 10.025, "b": 6.287, "c": 8.432, "beta": 115.01}, "sites": [["Y", "4i", 0.01, 0, 0.2251], ["Y", "4i", 0.2996, 0, 0.665], ["Y", "4i", 0.3124, 0, 0.1414], ["Co", "4g", 0, 0.3172, 0], ["Ga", "4h", 0, 0.2925, 0.5]]}}, "run_times": {"relaxation_and_ground_state": ["The learned potential PET-OMat, first guess at the structure, which DFT may not use (10 atoms): 13 s on 4 vCPUs (AMD EPYC).", "r²SCAN single point, 2 runs (10 atoms): 17 s (196 k-points, light settings) and 28 s (48 k-points, spin-polarised) on 4 vCPUs (AMD EPYC).", "r²SCAN single point, 15 runs (spin-polarised): from 21 s (10 atoms, 196 k-points, light settings) to 79 s (10 atoms, 405 k-points) on 16 vCPUs (AMD EPYC), summing to 11 min.", "r²SCAN relaxation, 2 runs (spin-polarised): 62 s (10 atoms, 144 k-points, 6 steps) and 1.7 min (20 atoms, 200 k-points, 5 steps) on 16 vCPUs (AMD EPYC).", "r²SCAN single point with band energies (20 atoms, 200 k-points, bands at 164 k-points, spin-polarised): 2.3 min on 16 vCPUs (AMD EPYC).", "Together these used 4.4 vCPU-hours."]}}